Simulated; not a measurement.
{"formula": "SrIrPtGa2", "space_group": "P4/nmm", "property": "Mössbauer parameters", "of": {"nucleus": "193Ir"}, "method": {"name": "r²SCAN", "program": "dft", "known_error": "These runs use's own PAW data, which differ from the ground state's."}, "notes": ["Spin–orbit coupling is left out, which can move the gradients at and beside Ir and Pt. In our tests it moved some heavy elements' by next to nothing, and Bi's in Bi₂Se₃ by over half."], "caution": "The crystal's structure or ground state is in some doubt; see the notes after the results.", "structure": {"origin_choice": 2, "cell": {"a": 4.334, "c": 10.282}, "sites": [["Sr", "2c", 0.25, 0.25, 0.2501], ["Ir", "2c", 0.25, 0.25, 0.6274], ["Pt", "2a", 0.75, 0.25, 0], ["Ga", "2b", 0.75, 0.25, 0.5], ["Ga", "2c", 0.25, 0.25, 0.87]], "relaxed_in": "r²SCAN", "starting_structure": "a calculated one from the Open Quantum Materials Database"}, "values": {"sites": {"Ir": {"isomer_shift_mm_per_s": 1.02, "quadrupole_splitting_mm_per_s": -1.98, "Vzz_1e21_V_per_m2": -12.9, "asymmetry": 0, "Vzz_axis": "along c (towards a neighbouring Ga)"}}}, "ground_state": {"method": "r²SCAN", "program": "dft", "energy_above_hull_meV_per_atom": 47, "magnetic_order": "none"}, "notes_on_the_results": {"notes": ["The parameters are for atoms at rest. Velocities are for the γ ray of 73 keV. The splitting has the sign of eQVzz, for the ground level's tabulated quadrupole moment Q of +751 mb (Stone, IAEA, INDC(NDS)-0833, 2021).", "By Löwdin's projections in the DFT code, Ir's d orbitals hold 8.21 electrons, and dxy + dx²−y² − (dxz + dyz)/2 − dz² is +0.06, with z along the axis of Vzz. These counts move charge from anions to cations, so they compare only between sites with like neighbours, and to about 0.03 electron. A positive imbalance makes Vzz more positive, but uneven p orbitals, which aren't counted, often outweigh it.", "The isomer shift is against Ir metal, from the density at the nucleus by a straight line that is fitted to the measured shifts of 7 sites. So few sites make the known error itself unsure, and five of them are complex ions, which we calculated in salts of our own choice.", "The remaining notes are on the crystal's structure and ground state.", "Another structure of this formula, one from OQMD in space group P4/nmm too but with its atoms arranged differently, lies 42 meV per atom below the crystal."]}, "run_times": {"this_property": ["r²SCAN single point with electric field gradients (10 atoms, 2,000 k-points): 54 s on 4 vCPUs (Intel Xeon).", "r²SCAN single point with electric field gradients on a coarser k-mesh as a check (10 atoms, 968 k-points): 46 s on 4 vCPUs (Intel Xeon).", "r²SCAN single point (10 atoms, 486 k-points): 58 s on 4 vCPUs (Intel Xeon).", "Together these used 11 vCPU-minutes."]}}